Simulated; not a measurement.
{"formula": "YNbO2(SeO3)2", "space_group": "Cmce", "property": "refractive index and optical absorption", "method": {"name": "r²SCAN by independent particles, moved to HSE06's gap, without excitons, local fields, phonons or spin–orbit coupling", "program": "dft", "known_error": "In our tests on 54 crystals with direct gaps over 1.2 eV, it missed the refractive index measured below the gap by 3% on average, while Abbe numbers were about a quarter too high, and absorption near the edge was often only half the measured."}, "notes": ["The onsets share the error of HSE06's gap. In our tests on 25 oxides of early transition metals to which it gave 2 to 4 eV, HSE06 missed the measured gap, mostly an edge of absorption, by 0.4 eV on average, and was usually too wide.", "The remaining notes are on the crystal's structure and ground state.", "The gap in r²SCAN is typically 20 to 30% too narrow, by our tests."], "values": {"refractive_index_at_long_wavelengths": 2.01, "electronic_permittivity": 4.04, "refractive_index_at_589_nm": 2.06, "refractive_index_at_589_nm_by_polarisation": {"along a": 2.19, "along b": 2.03, "along c": 1.95}, "birefringence_at_long_wavelengths": 0.206, "birefringence_at_589_nm": 0.234, "abbe_number": 29, "onset_of_direct_absorption_at_1_per_μm_eV": 4.62, "onset_above_band_gap_eV": 0.79, "onset_of_direct_absorption_at_10_per_μm_eV": 4.96, "direct_absorption_at_589_nm_per_μm": 0, "efficiency_of_an_ideal_solar_cell_0.5_μm_thick_by_direct_absorption_percent": 0.0}, "structure": {"cell": {"a": 7.582, "b": 7.964, "c": 21.573}, "sites": [["Y", "8d", 0.246, 0, 0], ["Nb", "8e", 0.25, -0.0016, 0.25], ["Se", "8f", 0, 0.147, 0.1326], ["Se", "8f", 0, 0.1851, 0.4026], ["O", "8e", 0.25, 0.2729, 0.25], ["O", "8f", 0, 0.0138, 0.5655], ["O", "8f", 0, 0.0241, 0.2713], ["O", "8f", 0, 0.0753, 0.0581], ["O", "16g", 0.1759, 0.0295, 0.1581], ["O", "16g", 0.1753, 0.2469, 0.9459]], "relaxed_in": "r²SCAN", "starting_structure": "a calculated one from the Materials Cloud three-dimensional crystals database, as copied in the data set Massive Atomic Diversity"}, "ground_state": {"method": "r²SCAN", "program": "dft", "energy_above_hull_meV_per_atom": 0, "magnetic_order": "none"}, "notes_on_the_results": {"notes": ["Every transition is moved up by 1.05 eV, which makes the least direct gap 3.86 eV, as in HSE06. The band gap in HSE06 is 3.83 eV, and without phonons nothing is absorbed between the two.", "The transition across r²SCAN's least direct gap, at Γ, is forbidden or nearly so: its Kane energy 2|p|²/m is under 0.01 eV. The first transition at that point whose mean Kane energy is 1 eV or more lies 1.15 eV higher.", "Direct absorption that is under 1 per μm, but can still matter in a thick piece, begins at the least direct gap of 3.86 eV.", "Some polarisation reaches 1 per μm at 4.53 eV, and at 4.90 eV all of them do, a spread of 0.38 eV. By axis, it is first reached at 4.53 eV along a, 4.82 eV along b and 4.90 eV along c.", "Up to 11 eV, the mean ε₂, smoothed, has peaks of 2.4 at 5.2 eV and 5.1 at 6.4 eV."]}, "run_times": {"this_property": ["HSE06 single point with band energies (48 atoms, 18 k-points, bands at 2 k-points): 64 s on 32 vCPUs (AMD EPYC).", "r²SCAN single point with independent-particle optics, 2 runs (48 atoms, 32 k-points): 95 s (1 k-point for the optics, 114 empty bands) and 21 min (180 empty bands) on 16 vCPUs.", "Together these used 6.7 vCPU-hours."]}}